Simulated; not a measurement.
{"formula": "Cs2TcIBr5", "space_group": "I4mm", "property": "refractive index and optical absorption", "method": {"name": "r²SCAN+rVV10 by independent particles, moved to HSE06's gap, without excitons, local fields, phonons or spin–orbit coupling", "program": "dft", "known_error": "We have no test on magnets, and in our tests on 54 other crystals with direct gaps over 1.2 eV, it missed the refractive index measured below the gap by 3% on average."}, "notes": ["In a magnet one shift for all transitions is crude, and those within an ion's own shell, which colour many such crystals, are missing. If p, d or f levels of I form a band edge, spin–orbit coupling mixes them, which can brighten a weak or forbidden transition, though not one that parity forbids, and can shrink the spread between polarisations.", "Spin–orbit coupling, which is left out, may change the gap and this spectrum.", "The onsets share the error of HSE06's gap. In our one test on a magnet of a 4d or 5d metal HSE06's gap was about 2 eV wider than the measured one, and in 44 magnetic insulators of 3d metals it missed by 0.7 eV on average.", "The remaining notes are on the crystal's structure and ground state.", "Without a U, the gap in r²SCAN+rVV10 of a compound with moments on an open d shell can be several times too narrow.", "With spin–orbit coupling a gap in r²SCAN+rVV10 is usually too narrow, so it needn't be nearer the real one than the gap without.", "r²SCAN+rVV10 can choose the wrong magnetic order, or give one to a crystal that really has none."], "structure": {"cell": {"a": 7.685, "c": 10.621}, "sites": [["Cs", "4b", 0, 0.5, 0], ["Tc", "2a", 0, 0, 0.2507], ["I", "2a", 0, 0, -0.0058], ["Br", "2a", 0, 0, 0.4899], ["Br", "8c", 0.2325, 0.2325, 0.2495]], "relaxed_in": "r²SCAN+rVV10", "starting_structure": "a calculated one from the Alexandria database"}, "values": {"refractive_index_at_long_wavelengths": 2.09, "electronic_permittivity": 4.35, "refractive_index_at_589_nm": 2.27, "refractive_index_at_589_nm_by_polarisation": {"across c": 2.22, "along c": 2.37}, "birefringence_at_long_wavelengths": 0.075, "birefringence_at_589_nm": 0.143, "abbe_number": null, "onset_of_direct_absorption_at_1_per_μm_eV": 2.55, "onset_above_band_gap_eV": 0.18, "onset_of_direct_absorption_at_10_per_μm_eV": 2.74, "direct_absorption_at_589_nm_per_μm": 0, "efficiency_of_an_ideal_solar_cell_0.5_μm_thick_by_direct_absorption_percent": 10.7}, "ground_state": {"method": "r²SCAN+rVV10", "program": "dft", "energy_above_hull_meV_per_atom": 6, "magnetic_order": "antiferromagnetic"}, "notes_on_the_results": {"notes": ["Every transition is moved up by 0.76 eV, which makes the least direct gap 2.37 eV, as in HSE06. That is also its band gap.", "The transition across r²SCAN+rVV10's least direct gap is forbidden or nearly so: its Kane energy 2|p|²/m is under 0.01 eV. The first transition at that point whose mean Kane energy is 1 eV or more lies 1.48 eV higher.", "Some polarisation reaches 1 per μm at 2.53 eV, and at 2.64 eV all of them do, a spread of 0.10 eV. By axis, it is first reached at 2.64 eV across c and 2.53 eV along c.", "Up to 9 eV, the mean ε₂, smoothed by 0.1 eV, has 5 peaks, of which the lowest in energy and the most prominent are 2.7 at 2.9 eV, 4.0 at 3.9 eV, 3.6 at 5.6 eV and 2.4 at 6.4 eV.", "The mean index rises by 0.3525 from 656 to 486 nm, for an Abbe number of 3.6, which doesn't count, since the crystal absorbs at or near those wavelengths.", "Sunlight (AM1.5G) offers 7.9 mA/cm² above the band gap of 2.37 eV, of which a film 500 nm thick on a mirror, with no reflection at its front, absorbs 5.6. With only the radiative loss of a perfect absorber with that gap, a film's efficiency would be 10.7%."]}, "run_times": {"this_property": ["HSE06 single point with band energies (18 atoms, 18 k-points, bands at 5 k-points, spin-polarised): 1.9 min on 16 vCPUs (Intel Xeon).", "r²SCAN+rVV10 single point with independent-particle optics (18 atoms, 64 k-points, 202 bands, k·p interpolation between the k-points, spin-polarised): 1.9 min on 16 vCPUs (Intel Xeon).", "r²SCAN+rVV10 single point with independent-particle optics (18 atoms, 64 k-points, 1 k-point for the optics, 47 empty bands, spin-polarised): 60 s on 16 vCPUs (Intel Xeon).", "Together these used 76 vCPU-minutes."]}}